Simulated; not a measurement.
{"property": "capture of carriers at a defect's level", "host": "monoclinic HfO₂", "formula": "HfO2", "space_group": "P2_1/c", "defect": "Sr on a site of Hf next to Sr on a site of Hf", "symbol": "Sr_Hf–Sr_Hf", "level": "(-2/-3)", "method": "Every value is calculated by DFT, and not measured, in our plane-wave PAW DFT code. Each is under its method's name: the screened hybrid HSE06; DD-r²SCAN, which is r²SCAN with a share of 1/ε∞ = 0.22 of unscreened exact exchange; the middle-range hybrid HISS; or plain r²SCAN, whose gap is too narrow. The cell has 144 sites, on r²SCAN's lattice, with one mean-value k-point and smooth cutoffs centred on 510 eV (HSE06 and HISS) and 540 eV (DD-r²SCAN and r²SCAN). Each charge's start came from a search of many sites, shapes and spins in r²SCAN and HSE06, on an earlier build. HSE06 relaxed those starts. To find two states that a downhill path joins, one charge's structure is then given the other charge and relaxed. Each method relaxed both states at those spins, and followed each along the line through the minima, with closed shells kept unpolarised. Lower electronic states were searched for at both minima's structures, and not at the other points. The points take a looser SCF tolerance than the default, which moved a test's energy by under 0.2 meV. Where the carrier leaves its orbital on the defect, the difference of the two curves is extended as a straight line. Levels have Kumagai and Oba's correction (Phys. Rev. B 89, 195205), and count from that method's own band edges. The ions beyond the cell are added, as a second vibration that a point charge displaces, to the relaxation energies, Huang–Rhys factors, light, barriers and cross-sections. Cross-sections follow Alkauskas, Yan and Van de Walle (Phys. Rev. B 90, 075202), on each method's anharmonic curves. All take HSE06's electron–phonon coupling with the bands within 26 meV of the edge, uncorrected for the cell's charge, and a point charge's Sommerfeld factor at HSE06's harmonic mean mass. That analysis is by our own code. There is no spin–orbit coupling, dispersion term, vibrational entropy or narrowing of the gap by vibrations.", "lab_check": {"result": "This kind missed most of the marks that were set before it was compared with measurements. Only its levels passed. The figures are HSE06's, mostly for Si, Ge and GaN, and no gate oxide or silicon nitride was checked.", "levels": "Passed in HSE06 and DD-r²SCAN, and missed in the other two. 55 of 57 were found, and missed by 0.13 eV on average (10% of the gap), and by up to 0.67. DD-r²SCAN's missed by 0.13, HISS's by 0.18 and r²SCAN's by 0.28. Differences within a host missed by 0.14 eV, which is 90% of their mean size, though those over 0.2 eV had the right sign in 93% of pairs. The only three in oxides (Ga₂O₃ and ZnO) were all about 0.4 eV too shallow (34 to 71% of their depth). HSE06's gaps of GaN and AlN are 8% too narrow, and the other hybrids' 5 to 16% too wide. Oxides' gaps may be further off.", "relaxation_energies": "Missed. 20 were too large by 0.17 eV on average (53% of the measured mean), as an offset and not a factor, and the other hybrids' were larger still. In GaN about 0.07 eV of that comes from how the measured ones are defined. Changes within a host were good to 28%, and those over 0.1 eV had the right sign in 96% of pairs. Ten phonon energies were 37% too low, largely as they leave out the ions beyond the cell.", "light": "Missed. All 16 energies were too low, by 0.45 eV on average (17%; DD-r²SCAN's missed by 12% and HISS's by 11%) and by up to 1.3 in ZnO, though changes over 0.2 eV within a host all had the right sign. Ten widths in GaN were within 11% on average, but their order was unreliable.", "cross_sections": "Missed badly. 30 of 44 got a value. The 16 that release under three times their relaxation energy were off by a median factor of 10, and by up to 10⁵. The other 14 were off by a median factor of about 6,000, and by up to 10¹⁰ or more, nearly all too low, as were all 7 at attractive centres.", "barriers": "Missed. The cross-sections' own had a value for only 11, which missed by 0.02 eV on average, or as much as their size. Of the 16 classical barriers on the curves, 8 were under 0.1 eV, and the rest were 0.12 to 2.3 eV. So a high barrier or a small cross-section here doesn't show that the real capture is slow."}, "known_error": "A random sample, of 69 levels of 25 defects, was repeated in HSE06 in a cell about twice as large, at one k-point. In gaps over 2 eV the levels moved by 0.3% of the gap on average, the relaxation energies by 1.5% of their mean and the barriers by 5% of theirs. In narrower gaps those were 1.3%, 7% and 27%, the last mostly in a few cases. Cross-sections typically moved under twofold, but at worst by over 10⁵ (in Ge). By the later, fuller set of those repeats, about one in nine distances between the minima, and one in seven Huang–Rhys factors, moved by 10% or more. Searching 26 crossings in all coordinates changed their barriers by about 20% of their mean, and lowered 5 by over 0.1 eV. In a small cell, VASP's HSE06 repeated 172 sums of the two relaxation energies to 0.3% of their mean in the wider gaps, and to 0.5% in the narrower. In one more it ended in another electronic state, and was 55% higher. A barrier that rests on an extended curve is rough. Searching 61 defects again, with three times the random moves, found a lower state at 7 of their 183 stable charges (4%).", "definitions": "Q is the mass-weighted distance along the straight line from the higher charge's minimum (x = 0) to the lower's (x = 1). A charge's relaxation energy is its energy at the other's structure above its own minimum. Its phonon energy is from the cell's curvature along Q about that minimum, and its Huang–Rhys factor counts the phonons in its relaxation. A barrier on the curves is the least classical energy at which the two states meet, with the carrier at its band's edge. Tunnelling or a crossing off the line can make a real activation energy far lower, and a repulsive centre's field adds to it. Marcus's is (released − λ)²/4λ, for the mean relaxation energy λ, where the two are within twofold. A capture is inverted if it releases more than the final charge's relaxation energy. Light's energies are vertical ones, between the level and that band's edge. They're given where they lie in the gap and both charges keep the carrier on the defect, and don't show that it glows. A width is at half height, for a Gaussian. It takes one vibration along the line for all those in the cell, and so is narrower than they would give wherever soft and stiff ones both take part. A cross-section is for direct capture by many phonons alone, into one final structure, and is the coefficient over √(3kT/m), with the density-of-states mass. It leaves out capture through excited or hydrogen-like states, other vibrations, Auger capture and light, so a real one can be far larger. The carrier is taken to be in its band, though many oxides trap holes by themselves. A host's atom between the sites, with an empty site beside it, has sometimes just swung aside by about 1 Å, with its bonds whole. A small v is a vacancy.", "notes_with_values_in_HSE06_unless_they_name_another_method": ["In this host HSE06 traps a hole with no defect, about 0.11 eV from its band's edge. So a defect binds one only by as much as its level is deeper than that.", "Some of these results are doubtful; see the notes after them."], "band_gap_eV": {"HSE06": 5.72, "DD-r²SCAN": 6.58, "HISS": 6.58, "r²SCAN": 4.59}, "level_above_valence_band_eV": {"HSE06": 1.78, "DD-r²SCAN": 2.03, "HISS": 2.29, "r²SCAN": 0.79}, "distance_between_the_minima_u½Å": {"HSE06": 4.57, "DD-r²SCAN": 4.88, "HISS": 5.11, "r²SCAN": 4.7}, "longest_move_of_an_atom_Å": {"HSE06": 0.44, "DD-r²SCAN": 0.47, "HISS": 0.51, "r²SCAN": 0.43}, "part_of_each_relaxation_energy_from_ions_beyond_the_cell_eV": 0.28, "states": [{"charge": -2, "net_spin_μB": 0, "structure_in_HSE06": "One O lies between the sites, with 1 O at 1.47 Å, 2 Hf at 2.07 to 2.62 Å and 2 Sr at 2.27 to 2.60 Å. One Sr lies 0.34 Å from a 7-fold site of Hf, with 7 O at 2.27 to 2.60 Å. One Sr lies 0.35 Å from a 7-fold site of Hf, with 7 O at 2.23 to 2.55 Å. A 3-fold site of O is empty, 1.00 Å from the O, 1.74 Å from the Sr and 2.33 Å from the Sr.", "relaxation_energy_eV": {"HSE06": 2.18, "DD-r²SCAN": 2.35, "HISS": 2.96, "r²SCAN": 1.07}, "phonon_energy_meV": {"HSE06": 54, "DD-r²SCAN": 53, "HISS": 57, "r²SCAN": 48}, "Huang_Rhys_factor": {"HSE06": 38.0, "DD-r²SCAN": 42.0, "HISS": 50.0, "r²SCAN": 20.0}}, {"charge": -3, "net_spin_μB": 1, "structure_in_HSE06": "One Sr lies on a 7-fold site of Hf, with 7 O at 2.28 to 2.49 Å. One Sr lies on a 7-fold site of Hf, with 7 O at 2.25 to 2.53 Å. Those two atoms are 3.84 Å apart. Of the host's other atoms, these have drawn together: O–Hf from 3.57 to 2.73 Å.", "relaxation_energy_eV": {"HSE06": 4.26, "DD-r²SCAN": 4.43, "HISS": 4.76, "r²SCAN": 3.91}, "phonon_energy_meV": {"HSE06": 29, "DD-r²SCAN": 27, "HISS": 26, "r²SCAN": 27}, "Huang_Rhys_factor": {"HSE06": 140.0, "DD-r²SCAN": 160.0, "HISS": 180.0, "r²SCAN": 140.0}}], "electron_capture": {"reaction": "Sr_Hf–Sr_Hf(-2) + e⁻ → Sr_Hf–Sr_Hf(-3)", "centre": "repulsive", "energy_released_eV": {"HSE06": 3.94, "DD-r²SCAN": 4.55, "HISS": 4.28, "r²SCAN": 3.79}, "barrier_on_the_curves_eV": {"HSE06": 0.01, "DD-r²SCAN": 0.0, "HISS": 0.02, "r²SCAN": 0.0}, "Marcus's_barrier_eV": {"HSE06": 0.04, "DD-r²SCAN": 0.1, "HISS": 0.01}, "emitted_light_eV": {"DD-r²SCAN": 0.13}, "no_cross_section": "No usable electron–phonon coupling was obtained."}, "hole_capture": {"reaction": "Sr_Hf–Sr_Hf(-3) + h⁺ → Sr_Hf–Sr_Hf(-2)", "centre": "attractive", "energy_released_eV": {"HSE06": 1.78, "DD-r²SCAN": 2.03, "HISS": 2.29, "r²SCAN": 0.79}, "barrier_rests_on_an_extended_curve_in": "r²SCAN", "barrier_on_the_curves_eV": {"HSE06": 0.08, "DD-r²SCAN": 0.05, "r²SCAN": "0.1 to 0.3, by where the extension begins"}, "Marcus's_barrier_eV": {"HSE06": 0.16, "DD-r²SCAN": 0.14, "HISS": 0.16}, "absorbed_light_that_frees_the_carrier_eV": {"DD-r²SCAN": 6.45}, "doubts_on_the_cross_section": "A value over 1.4e-14 cm² passes what s-wave scattering allows at 300 K, so it only shows that the capture is very fast.", "direct_multiphonon_cross_section_at_300_K_cm²": {"HSE06": 1.6e-13, "DD-r²SCAN": 4.9e-13, "HISS": 2.1e-14}, "its_range_among_the_hybrids_in_decades": 1.4, "in_HSE06": {"coupling_eV_per_u½Å": 0.019, "coupling_taken_at": "Sr_Hf–Sr_Hf(-2)", "Sommerfeld_factor_at_300_K": 45.0, "coefficient_at_300_K_cm³_per_s": 1e-06, "cross_section_cm²": {"150 K": 1.7e-13, "450 K": 1.6e-13}, "its_activation_energy_near_300_K_eV": 0.0}}, "agreement_between_methods": {"the_level_lies": {"in the gap's lower half": "HSE06, DD-r²SCAN, HISS and r²SCAN"}, "the_lower_barrier_on_the_curves_is": {"the electron's": "HSE06 and HISS", "neither, within 0.05 eV or both too high": "DD-r²SCAN"}, "the_electron's_capture_is": {"not inverted": "HSE06, HISS and r²SCAN", "inverted": "DD-r²SCAN"}, "the_hole's_capture_is": {"not inverted": "HSE06, DD-r²SCAN, HISS and r²SCAN"}, "range_of_λ_among_the_hybrids_as_percent_of_its_mean": 18}, "atoms_in_HSE06": {"orbital_that_takes_the_carrier": "By Löwdin's projections at x = 0.5 and one k-point, which can make like atoms differ, it has 48% on O1 (mostly p) and 38% on O2 (mostly p), and 2% on the half of the atoms that is furthest from the defect.", "bonds_and_near_distances_that_change_most_Å_from_-2_to_-3": ["O1–O2 1.470 → 2.180", "Hf3–O2 2.464 → 2.146", "O1–Sr1 2.598 → 2.359", "O1–Hf2 2.620 → 2.727", "O12–Sr1 2.585 → 2.479", "O5–Sr2 2.285 → 2.355"], "columns": "atom | place at x = 0, in Å from the defect's middle | move to x = 1, in Å | moments at x = 0 and 1, in μB | Bader charges likewise", "nearest_atoms": ["O1 | 0.81 0.38 0.44 | -0.30 0.24 -0.20 | 0.00 0.65 | -0.72 -0.94", "Sr1 | -1.65 1.05 -0.10 | -0.13 0.08 0.03 | 0.00 0.03 | 1.61 1.59", "Sr2 | 1.00 -1.64 -0.58 | 0.01 0.15 0.11 | 0.00 0.01 | 1.58 1.58", "O2 | 2.00 -0.07 1.16 | 0.23 -0.10 0.14 | 0.00 0.25 | -0.80 -1.26", "Hf1 | 0.55 0.98 2.41 | 0.06 -0.05 -0.13 | 0.00 0.00 | 2.70 2.72", "O3 | -1.15 -2.22 -0.69 | 0.07 -0.08 -0.05 | 0.00 0.00 | -1.38 -1.37", "O4 | -0.63 2.96 -0.79 | -0.04 0.05 0.02 | 0.00 0.01 | -1.36 -1.34", "O5 | 2.33 -3.06 -1.77 | -0.06 0.05 0.03 | 0.00 0.00 | -1.40 -1.40", "O6 | 1.83 -2.92 1.14 | -0.01 -0.02 -0.02 | 0.00 0.00 | -1.41 -1.40", "O7 | -2.73 -0.30 -1.64 | 0.02 -0.02 0.00 | 0.00 0.00 | -1.39 -1.40", "O8 | 0.09 -0.50 -2.44 | 0.07 -0.10 -0.09 | 0.00 0.00 | -1.37 -1.36", "O9 | -1.11 1.93 2.08 | 0.02 0.01 0.01 | 0.00 0.01 | -1.35 -1.35", "O10 | -3.08 -0.42 1.19 | -0.02 -0.01 0.01 | 0.00 0.00 | -1.40 -1.40", "O11 | 1.71 2.57 1.01 | 0.04 0.01 0.01 | 0.00 0.00 | -1.40 -1.40", "O12 | -3.51 2.44 1.02 | -0.04 0.02 0.02 | 0.00 0.00 | -1.40 -1.41", "Hf2 | 3.18 1.34 -0.10 | -0.04 -0.07 0.06 | 0.00 0.00 | 2.76 2.77", "Hf3 | 2.83 -1.85 2.66 | -0.01 0.07 -0.05 | 0.00 0.01 | 2.74 2.75"]}, "curves_in_HSE06": {"columns": "x | Q in u½Å | the cell's energy in eV above its own minimum, of Sr_Hf–Sr_Hf(-2) | of Sr_Hf–Sr_Hf(-3). Brackets mark a point that the curve leaves out, as one charge's electrons are changing their state there or before it, and a dash one that wasn't obtained.", "points": ["-0.46 | -2.09 | 2.663 | –", "-0.36 | -1.65 | 1.449 | –", "-0.26 | -1.17 | 0.629 | –", "-0.18 | -0.81 | 0.268 | (4.725)", "0.00 | 0.00 | 0.000 | 3.980", "0.25 | 1.14 | 0.328 | 1.935", "0.50 | 2.29 | 0.979 | 0.718", "0.75 | 3.43 | 1.554 | 0.153", "1.00 | 4.57 | 1.898 | 0.000", "1.23 | 5.63 | (2.102) | 0.099", "1.59 | 7.26 | (2.522) | 0.546", "1.94 | 8.86 | – | 1.570", "2.16 | 9.87 | – | 2.623"]}, "host_crystal": {"primitive_cell_Å": ["5.1136 0.0000 -0.0068", "0.0000 5.1816 0.0000", "-0.8647 0.0000 5.2237"], "supercell_matrix": [[-1, 2, -1], [1, 2, 1], [2, -1, -1]], "nearest_image_Å": 12.4, "means_over_directions_in_r²SCAN": {"optical_permittivity": 4.55, "static_permittivity": 17.6, "mean_longitudinal_optical_phonon_meV": 83}, "masses_of_one_band_and_valley_in_HSE06": {"electron": {"density_of_states": 1.6, "harmonic_mean": 1.3}, "hole": {"density_of_states": 3.1, "harmonic_mean": 2.7}}}, "notes_on_the_results": {"notes_with_values_in_HSE06_unless_they_name_another_method": ["This Sr_Hf–Sr_Hf(-2) lies 0.79 eV above the lowest that was found at that charge, and so is metastable. The level between the two charges' lowest states is at 2.57 eV from the valence band's edge.", "At the other charge's structure Sr_Hf–Sr_Hf(-2) has a lower electronic state than the one whose values are given: by 0.65 eV in HSE06 (net spin 2 μB), 0.84 eV in DD-r²SCAN (net spin 2 μB), 0.96 eV in HISS (net spin 0 μB) and 0.42 eV in r²SCAN (net spin 2 μB).", "Sr_Hf–Sr_Hf(-3) is never the lowest charge (a negative U), by at least 0.37 eV: -2 and -4 are equal at 2.20 eV from the valence band's edge.", "In r²SCAN the relaxation energy of Sr_Hf–Sr_Hf(-2) is from a calculated point that the curves leave out, where the carrier has partly spread. The extended curve passes above it, at 1.26 eV, since the spreading lowers that point and the extension can overshoot."]}, "run_times": ["HSE06 relaxation and search for lower electronic states in our DFT code, 4 runs (144 atoms): 30 to 46 s each on one H100.", "HSE06 in our DFT code: both charges' relaxations, the points of both curves, and the searches for lower electronic states (144 atoms): 250 s on one H100.", "HSE06 relaxation of the perfect supercell, and band edges in the primitive cell, in our DFT code (144 atoms): 19 s on one H200.", "HSE06 electron–phonon couplings with the band edges in our DFT code (144 atoms): 71 s on one H100.", "DD-r²SCAN in our DFT code: both charges' relaxations, the points of both curves, and the searches for lower electronic states (144 atoms): 379 s on one H100.", "DD-r²SCAN relaxation of the perfect supercell, and band edges in the primitive cell, in our DFT code (144 atoms): 17 s on one H200.", "HISS in our DFT code: both charges' relaxations, the points of both curves, and the searches for lower electronic states (144 atoms): 404 s on one H100.", "HISS relaxation of the perfect supercell, and band edges in the primitive cell, in our DFT code (144 atoms): 49 s on one H200.", "r²SCAN in our DFT code: both charges' relaxations, the points of both curves, and the searches for lower electronic states (144 atoms): 1,335 s on 32 vCPUs (AMD EPYC 9755).", "r²SCAN relaxation of the perfect supercell, and band edges in the primitive cell, in our DFT code (144 atoms): 20 s on 32 vCPUs (AMD EPYC)."]}